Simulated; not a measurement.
{"formula": "Sc6C3S2", "space_group": "C2/m", "property": "orbital make-up of the electronic states", "method": {"name": "r²SCAN, with Löwdin's projections of the states", "program": "our DFT code", "known_error": "In our tests on 61 crystals, our DFT code and VASP agreed within 0.05 eV on a centre and 1 point on a share nine times in ten, but another choice of orbitals often changes a share by 10 to 60% of itself, and typically moves a centre by 0.1 eV, or by 0.3 for an early metal's d and 0.7 for a metal's p."}, "notes": ["Our DFT code projects the states on free atoms' orbitals, made orthogonal by Löwdin's method, and our own script averages over energy, so counts and shares are approximate.", "A shell's centre is the mean energy of the middle 80% of its filled states, over all its element's atoms, and its marks are the means around their 10% and 90% points. Its count includes its share of the bonds, so a formally empty shell has one too.", "Energies are from the Fermi level, and states are counted down to −17 eV. A shell may have gaps between its marks, so its centre is a mean and needn't be a level. Weight in a distant band can pull a mark far out, and the centre too.", "Densities of states are of both spins, and are converged to about 5%, except beside narrow peaks and in dips. Those at the Fermi level are averaged over about 0.1 eV, so beside a steep edge they take in its tail.", "The rest of the states lies in shells that aren't named, such as most elements' outer s, or in no orbital, as between the atoms. Most metals' empty p shells aren't projected on, so their neighbours' counts and shares take in part of that weight.", "The d shell of Sc is wide enough to take in part of the neighbours' states, so its weight in the filled states and at the Fermi level can be too high."], "caution": "The crystal's structure or ground state is in some doubt; see the notes after the results.", "values": {"filled_shells": {"Sc 3d": {"electrons_per_atom": 1.8, "centre_eV": -2.93, "lower_mark_eV": null, "upper_mark_eV": -0.8}, "C 2p": {"electrons_per_atom": 3.5, "centre_eV": -2.3, "lower_mark_eV": -3.5, "upper_mark_eV": -1.7}, "S 3p": {"electrons_per_atom": 4.8, "centre_eV": -4.8, "lower_mark_eV": -5.8, "upper_mark_eV": -3.1}}, "states_at_the_fermi_level_per_eV_per_atom": 0.31, "mean_states_per_eV_per_atom_in_ranges_from_the_fermi_level": {"−1.5 to 0 eV": 0.12, "−0.3 to 0 eV": 0.25, "0 to 0.3 eV": 0.4, "0 to 1.5 eV": 0.39}, "shares_at_the_fermi_level_percent": {"Sc 3d": 84, "C 2p": 3, "S 3p": 2, "the rest": 12}, "states_at_the_fermi_level_per_eV_per_atom_of_its_element": {"Sc 3d": 0.48, "C 2p": 0.031, "S 3p": 0.026}}, "structure": {"cell": {"a": 5.908, "b": 10.226, "c": 6.244, "beta": 108.48}, "sites": [["Sc", "4i", 0.2598, 0, 0.8006], ["Sc", "8j", 0.2315, 0.1701, 0.2051], ["C", "2a", 0, 0, 0], ["C", "4g", 0, 0.3327, 0], ["S", "4h", 0, 0.1661, 0.5]], "relaxed_in": "r²SCAN", "starting_structure": "a calculated one from the Alexandria database"}, "ground_state": {"method": "r²SCAN", "program": "our DFT code", "energy_above_hull_meV_per_atom": 0, "magnetic_order": "ferromagnetic", "kind_of_order_is_decided_in_this_method": false}, "notes_on_the_results": {"notes": ["Part of Sc 3d lies far down, among the s bands, which pull its lower mark down to −8.4 eV, so that isn't given as a value.", "Within 1.5 eV of the Fermi level the density of states, per eV and atom and averaged over about 0.1 eV, is highest (0.45) at +0.25 eV. Within 1.5 eV of the Fermi level it is lowest (0.005) at −1.30 eV.", "The remaining notes are on the crystal's structure and ground state.", "The magnetic order is undecided, since a rougher run with opposed spins, which are slight within the atomic spheres, ended near or below parallel spins and wasn't followed up. DFT often gives a metal weak moments that the real one lacks, so this one's may not be real."]}, "run_times": {"this_property": ["Our DFT code, r²SCAN single point with density of states (11 atoms, 294 k-points, 2,156-point k-mesh for the density of states, spin-polarised): 83 s on 16 vCPUs (AMD EPYC)."]}}